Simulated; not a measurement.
{"material": "YCd3", "space_group": "Fm-3m (225)", "method": "Plane-wave PAW DFT in our DFT code, on a perfect, fully ordered crystal, which may really be disordered, or stable only at another pressure or temperature. The main method, r²SCAN, relaxed it at 0 K within its space group, and searched its primitive cell for a lower electronic or magnetic state. Its Fermi surface is in r²SCAN, PBEsol, LAK (the meta-GGA of Lebeda, Aschebrock and Kümmel), HSE06 and r²SCAN with spin–orbit coupling, all from that structure and any moments, with no further search. Spin–orbit coupling is left out unless it's named. The interpolated bands were cut into sheets at a row of energies, for a thermal mean at 295 K, and Chambers's formula was summed over the electrons' semiclassical orbits on them, without magnetic breakdown. Except in any section on phonons, the scattering isn't calculated. Every state is assumed to have either the same mean free path λ or the same relaxation time, whose size then cancels from the weak-field Hall coefficient.", "definitions": "The Hall tensor R is that of E = (R B) × J, and is negative for electrons. Its mean is a third of its trace. The Hall density is 1/|eR|, from that mean, and counts the carriers only for a single round pocket. ρλ is the resistivity times an equal path, and its mean is that of the mean conductivity. The Hall mobility is the size of the mean R over the mean resistivity, so in an anisotropic metal it mixes directions. It's left out where the anisotropy is extreme, or puts it above the mobility for every choice of axes. The ballistic conductance is per area of the named plane. x lies along a, y in the plane of a and b, and z at right angles to both.", "tests": "Our tests, as shares of a Hall tensor's largest component (or of 0.5e-10 m³/C, if that is more), for assumed scattering: in the main method, finer meshes and sheets moved about 4,000 metals' tensors at 0 K by a median 0.3%, about one in 100 by over 10%, and the worst by 56%. Our own sum over the triangles stands in for the orbits where the usual sheets failed, where ρλ differs over tenfold between directions, or where the tensors at 0 and 295 K lie very far apart. In PBEsol, VASP with BoltzTraP2 repeated 131 cells of up to 8 atoms within a median 2.5% for equal paths and 5% for equal times, though a tenth were over about 20% off, and the worst 73%. The finer settings moved the mean transverse magnetoresistance at 100 T nm by a median 0.3% of itself and up to 20%, where it's over 0.001%. HSE06's k-mesh is twice as coarse as the others', and neither it nor the phonons' meshes were tested.", "lab_check": "Our Hall coefficients missed their lab check, which was fixed beforehand for equal paths. In 15 nonmagnetic compounds at room temperature, two of them silicides and none an aluminide, the main method's differed from the measured ones by a median 59%, with one sign wrong, and 5 of 14 elements' signs were wrong too. For equal times the compounds' differed by 57%, with no sign wrong. With the phonons' own scattering they differed by 39%, with no sign wrong, in the 14 that gave a value. Most of the measurements are of films or were read off figures, and three doubtful ones were left out. Other studies of three of our worst misses, which we looked for only afterwards, differ from those used by up to tenfold and lie nearer to ours, so these figures may overstate our errors up to twofold.", "series": ["The Cd–Y system: Hall coefficients"], "with_the_phonons'_scattering": {"method": "The linearised Boltzmann equation was solved at 295 K, at each functional's own 0 K lattice and without spin–orbit coupling, with harmonic phonons and their couplings from density-functional perturbation theory. It leaves out thermal expansion, anharmonicity, defects and all other scattering. The mean free path is ρλ over the resistivity, averaged over three axes.", "by_method": {"r²SCAN": {"Hall_coefficient_1e-10_m3_C": -4.58, "resistivity_uohm_cm": 14.5, "mean_free_path_nm": 10.7, "Hall_mobility_cm2_V_s": 32.0, "cell_lengths_A": [7.131, 7.131, 7.131]}, "PBEsol": {"Hall_coefficient_1e-10_m3_C": -4.51, "resistivity_uohm_cm": 13.9, "mean_free_path_nm": 10.8, "Hall_mobility_cm2_V_s": 32.0, "cell_lengths_A": [7.047, 7.047, 7.047]}, "RPBE": {"Hall_coefficient_1e-10_m3_C": -5.02, "resistivity_uohm_cm": 16.5, "mean_free_path_nm": 9.58, "Hall_mobility_cm2_V_s": 30.0, "cell_lengths_A": [7.3, 7.3, 7.3]}}, "the_resistivity's_lab_check": "This method missed its lab check. At room temperature the main method differed from the measured phonon-limited resistivities of 10 compounds by a factor of 1.6 on average (7 too low). Studies of one compound can differ by 70%. It differed from 16 less certain values, most of which include defects' resistance, by a factor of 1.9 on average (15 too low)."}, "Hall_coefficient_at_295_K_for_assumed_scattering_1e-10_m3_C": {"r²SCAN": {"equal_mean_free_paths": -4.29, "equal_relaxation_times": -4.06}, "PBEsol": {"equal_mean_free_paths": -4.4, "equal_relaxation_times": -4.13}, "LAK": {"equal_mean_free_paths": -3.95, "equal_relaxation_times": -3.81}, "HSE06": {"equal_mean_free_paths": -4.23, "equal_relaxation_times": -3.94}, "r²SCAN with spin–orbit coupling": {"equal_mean_free_paths": -4.29, "equal_relaxation_times": -4.06}}, "its_mean_for_equal_paths": {"sign": "All 5 methods with a value have it negative, though they share that assumption.", "range_across_methods_1e-10_m3_C": 0.45, "as_percent_of_their_mean_size": 11.0}, "from_that_mean": {"r²SCAN": {"sign": "as of electrons", "Hall_density_1e22_per_cm3": 1.46, "Hall_density_per_atom": 0.33, "Hall_mobility_for_each_nm_of_path_cm2_V_s": 2.77}, "PBEsol": {"sign": "as of electrons", "Hall_density_1e22_per_cm3": 1.42, "Hall_density_per_atom": 0.321, "Hall_mobility_for_each_nm_of_path_cm2_V_s": 2.88}, "LAK": {"sign": "as of electrons", "Hall_density_1e22_per_cm3": 1.58, "Hall_density_per_atom": 0.358, "Hall_mobility_for_each_nm_of_path_cm2_V_s": 2.53}, "HSE06": {"sign": "as of electrons", "Hall_density_1e22_per_cm3": 1.48, "Hall_density_per_atom": 0.335, "Hall_mobility_for_each_nm_of_path_cm2_V_s": 2.74}, "r²SCAN with spin–orbit coupling": {"sign": "as of electrons", "Hall_density_1e22_per_cm3": 1.45, "Hall_density_per_atom": 0.33, "Hall_mobility_for_each_nm_of_path_cm2_V_s": 2.77}}, "by_band_in_r²SCAN_for_equal_paths": {"about": "The bands near the Fermi level, upwards in energy, but for those with next to no part. Two that a screw axis sticks together on a face of the zone count as one.", "bands": [{"percent_of_the_conductivity": 100.0, "part_of_the_mean_Hall_coefficient_1e-10_m3_C": -4.29}]}, "magnetoresistance": {"about": "The rise of the resistivity in a field, in % and to no finer than 0.001, for equal paths. It depends only on the field times the path. A mean is over fields and currents along x, y and z. These values have no lab check.", "transverse_mean": {"r²SCAN": {"100 T nm": 0.33, "1000 T nm": 12.0}, "PBEsol": {"100 T nm": 0.37, "1000 T nm": 12.0}, "LAK": {"100 T nm": 0.3, "1000 T nm": 12.0}, "HSE06": {"100 T nm": 0.33, "1000 T nm": 12.0}, "r²SCAN with spin–orbit coupling": {"100 T nm": 0.33, "1000 T nm": 12.0}}, "longitudinal_mean": {"r²SCAN": {"100 T nm": 0.37, "1000 T nm": 12.0}, "PBEsol": {"100 T nm": 0.38, "1000 T nm": 12.0}, "LAK": {"100 T nm": 0.37, "1000 T nm": 13.0}, "HSE06": {"100 T nm": 0.37, "1000 T nm": 12.0}, "r²SCAN with spin–orbit coupling": {"100 T nm": 0.37, "1000 T nm": 12.0}}}, "Fermi_surface": {"r²SCAN": {"rho_lambda_1e-16_ohm_m2": 15.5, "mean_speed_1e5_m_s": 9.19, "ballistic_conductance_1e15_S_m2": {"(001)": 0.452, "(110)": 0.48, "(111)": 0.515}}, "PBEsol": {"rho_lambda_1e-16_ohm_m2": 15.3, "mean_speed_1e5_m_s": 8.56, "ballistic_conductance_1e15_S_m2": {"(001)": 0.46, "(110)": 0.488, "(111)": 0.519}}, "LAK": {"rho_lambda_1e-16_ohm_m2": 15.6, "mean_speed_1e5_m_s": 9.15, "ballistic_conductance_1e15_S_m2": {"(001)": 0.445, "(110)": 0.475, "(111)": 0.511}}, "HSE06": {"rho_lambda_1e-16_ohm_m2": 15.4, "mean_speed_1e5_m_s": 10.1, "ballistic_conductance_1e15_S_m2": {"(001)": 0.452, "(110)": 0.481, "(111)": 0.516}}, "r²SCAN with spin–orbit coupling": {"rho_lambda_1e-16_ohm_m2": 15.5, "mean_speed_1e5_m_s": 9.17, "ballistic_conductance_1e15_S_m2": {"(001)": 0.452, "(110)": 0.48, "(111)": 0.515}}}, "at_0_K": {"Hall_coefficient_1e-10_m3_C": {"r²SCAN": {"equal_mean_free_paths": -4.27, "equal_relaxation_times": -4.05}}, "largest_change_of_a_component_with_finer_meshes_and_sheets_in_r²SCAN": {"equal_mean_free_paths": {"1e-10_m3_C": 0.004, "percent_of_the_largest_component": 0.1}, "equal_relaxation_times": {"1e-10_m3_C": 0.003, "percent_of_the_largest_component": 0.1}}}, "copper_calculated_likewise": {"Hall_coefficient_at_295_K_1e-10_m3_C": {"with_the_phonons'_scattering": {"r²SCAN": -0.399, "PBEsol": -0.389, "RPBE": -0.477}, "equal_mean_free_paths": {"r²SCAN": -0.357, "PBEsol": -0.358, "LAK": -0.35, "HSE06": -0.375}, "equal_relaxation_times": {"r²SCAN": -0.452, "PBEsol": -0.453, "LAK": -0.444, "HSE06": -0.472}}, "transverse_magnetoresistance_at_100_T_nm_percent": {"r²SCAN": 0.027, "PBEsol": 0.027, "LAK": 0.027, "HSE06": 0.028}}, "structure_in_r²SCAN": {"conventional_cell": {"lengths_A": [7.1311, 7.1311, 7.1311], "angles_deg": [90.0, 90.0, 90.0]}, "primitive_vectors_A": [[0.0, 3.5655, 3.5655], [3.5655, 0.0, 3.5655], [3.5655, 3.5655, 0.0]], "fractional_sites": [["Y", 0.0, 0.0, 0.0], ["Cd", 0.5, 0.5, 0.5], ["Cd", 0.25, 0.25, 0.25], ["Cd", 0.75, 0.75, 0.75]]}, "run_times": ["r²SCAN relaxation of the crystal, with a search for lower electronic states, in our DFT code (4 atoms): 22 s on 32 vCPUs (AMD EPYC).", "r²SCAN Fermi sheets at 295 K, with their orbits in a magnetic field, in our DFT code (4 atoms): 65 s on 16 vCPUs (AMD EPYC).", "r²SCAN Fermi sheets at 0 K, with their orbits in a magnetic field, in our DFT code, 2 runs (4 atoms): 15 to 18 s each on 16 vCPUs (AMD EPYC, Intel Xeon).", "PBEsol Fermi sheets at 295 K, with their orbits in a magnetic field, in our DFT code (4 atoms): 56 s on 16 vCPUs (AMD EPYC).", "LAK Fermi sheets at 295 K, with their orbits in a magnetic field, in our DFT code (4 atoms): 25 s on 16 vCPUs (Intel Xeon).", "HSE06 Fermi sheets at 295 K, with their orbits in a magnetic field, in our DFT code (4 atoms): 78 s on 16 vCPUs (Intel Xeon).", "r²SCAN with spin–orbit coupling Fermi sheets at 295 K, with their orbits in a magnetic field, in our DFT code (4 atoms): 90 s on 16 vCPUs (AMD EPYC 9755).", "r²SCAN phonons and their Hall coefficient, in our DFT code (4 atoms): 670 s on 32 vCPUs (Intel Xeon).", "PBEsol relaxation of the crystal, with a search for lower electronic states, in our DFT code (4 atoms): 28 s on 32 vCPUs (AMD EPYC 9755).", "PBEsol phonons and their Hall coefficient, in our DFT code (4 atoms): 234 s on 32 vCPUs (AMD EPYC).", "RPBE relaxation of the crystal, with a search for lower electronic states, in our DFT code (4 atoms): 17 s on 32 vCPUs (AMD EPYC).", "RPBE phonons and their Hall coefficient, in our DFT code (4 atoms): 149 s on 32 vCPUs (AMD EPYC)."]}